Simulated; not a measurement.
{"film": "amorphous In–Ga–Zn oxide (In:Ga:Zn = 2:3:1)", "defect": "a doubly ionised oxygen vacancy", "series": "Oxygen vacancies in whole cells of amorphous In–Ga–Zn oxides, from film to film", "method": "Plane-wave PAW DFT in our DFT code, at the one k-point (¼, ¼, ¼) and at the film's own fixed lattice. r²SCAN found the structures, with the middle of a smooth cutoff at 330 eV in the searches and then at 540 eV. HSE06, DD-PBE0 and HISS are single points at those structures, at 510 eV. DD-PBE0 has 1/ε∞ = 0.282 of exact exchange, by the film's calculated ε∞, and HISS is a double range-separated hybrid. An even number of electrons was relaxed without spin, and then tested for a lower magnetic state in r²SCAN, but not in the hybrids. \"HSE06, relaxed\" has each structure converged again in HSE06. The search alone was at the k-point (½, ½, ½). A site is named by the metals about its O in the perfect film. A vacancy's site is the O's place that is left over when all O are matched to those by the least movement. The vacancy was relaxed at every O, and again with each near O halfway into it. Further starts came from a learned potential, which relaxed nine hard shakes at every O, and annealed the 16 lowest sites for 16 ps at up to 900 K. The neutral vacancy was relaxed at every O and about the lowest ionised forms, with metals drawn together, but had no anneal of its own, which may raise the level. A neutral form counts only if it keeps its electrons, though one that gives them to the conduction band may lie lower. A minimum or a hop wasn't kept if its atoms that move over 0.5 Å (16 or more, for a neutral form) form a chain across the cell, and so join their own images. A glass can relax for good when it's disturbed. So at low or limiting minima the defect was undone and the film relaxed, and any gain of over 0.05 eV was added back there, and at each minimum that is nearer to that film than to the first. That test can miss a gain, so a low site may still owe some of its depth to one. It can also find a gain that a form hadn't taken, which puts that form too high. A vacancy's O was put back in its own place and in other holes, 24 of them for the lowest sites. A minimum's chain across the cell was counted from the first film. But once the search had ended, up to two refused minima of charge +2 were tested further, if they lay over 0.05 eV under the lowest and had no chain as counted from a film that had relaxed for good. Each was kept if it stayed that low after more tests for a gain, and also after allowing for its change against plain vacancies in a cell four times as large. A gain that those tests found was also added back at any kept minimum that is nearer to its film than to every earlier one. The table's energies are r²SCAN single points at 540 eV on the search's structures. An O's lowest minimum may also be one that the search for hops came upon, and the low sites were searched hardest. The cell's lowest were relaxed again at 540 eV. A linear fit of ours, of the hybrids' energies to interatomic distances, then picked any further minima of charge +2 that a hybrid might put under the lowest, and up to three of those were converged too. One was passed over if it lay in another relaxed film, or if its own or a neighbour's undoing showed a gain in r²SCAN, or by that fit one of over half its depth in a hybrid. No value is the fit's. A formation energy has the Fermi level at the same method's conduction edge, with the atoms at rest, counts O from ½O₂ and H from ½H₂, and has Kumagai and Oba's correction for a charge's images, as the mean over the cell's converged structures at that charge. The level is the Fermi level at which the lowest forms that were found at the two charges tie, wherever they lie in the cell. It's counted from that edge, so one in the gap is negative. Lengths, charges and harmonic wavenumbers are r²SCAN's. In, Ga and Zn count as bonded to O within 2.65, 2.35 and 2.5 Å, and to H within 2.45, 2.2 and 2.25. A bond to O is broken or made if it passes that by 0.15 Å on both sides.", "film's_making": "The film is modelled by 8 cubic, periodic and stoichiometric cells of 174 atoms, with no surface and no hydrogen of their own. A learned potential cooled each from a melt, at 10 K/ps from 1,900 to 700 K, at no pressure. r²SCAN relaxed the cells to zero pressure, though a cube keeps a shear stress of about 1 GPa, and aged them: it put a vacancy (neutral, and +2) or a proton at each O, or a hydride beside each metal atom, relaxed, undid that and relaxed again, and kept any form that was over 0.04 eV lower with no O–O or metal–metal bond. A wider search can still find lower ones. A sputtered or ALD film isn't made so, and its structure may differ.", "known_errors": "In six cells of different compositions, r²SCAN's search for the ionised vacancy went on with more starts at every O, about 65% more hops and a longer anneal at 1,000 K, which lowered the lowest site in two, by 0.05 and 0.15 eV (2 and 10% of the long-range barrier). None of those cells was of lowered density. A minimum that is nearer to several relaxed films than to the first takes the greatest of their gains, which may be too much. At the search's own sites every method takes r²SCAN's gain, which the lowest has in about a third of the cells. Some of a site's depth in a hybrid may be a gain of the film's that r²SCAN lacks. The remaining tests were of defects at single sites in such films. Forms in five compositions were relaxed again in cells eight times as large, in r²SCAN at the lower cutoff and with no new search. Some bare vacancies then gave their electrons to the band, and fell by 0.4 to 1.5 eV (30% of r²SCAN's gap or more), so the small cell can hold forms that a film wouldn't. They were all three neutral ones whose filled level lay within 0.3 eV of the conduction edge, three of 13 from there to 0.7, and seven of nine at +1 within 0.6, but none of 13 deeper forms. With electrons kept at the defect, 39 levels moved by 0.05 eV (root mean square; 4% of that gap), and 81 formation energies by 0.06, but 20 others, in which more than five atoms move over 0.5 Å, by 0.18 (15%). At the same structures, 16 r²SCAN levels differed in VASP by 0.04 eV, and 40 formation energies by 0.07 (root mean squares; 3 and 5% of the gap). From each method's conduction edge, 29 levels lay on average 0.57 eV higher in r²SCAN than in the RPA with G₀W₀'s edge, and 0.40 higher in HSE06 (19 and 14% of G₀W₀'s gap). DD-PBE0's and HISS's differed from the RPA's by 2 and 5% of it (root mean squares), though their gaps are 17% wider.", "lab_check": "We found no measured thermodynamic level or formation energy of this defect in an amorphous film, so those and their trends with composition are unchecked. In crystalline ZnO, each method makes the vacancy deep, with no stable +1 charge, as is observed. Its filled level's depth there was 32% (1.0 eV) less than its absorption peak's energy in HSE06, which misses our bar of 0.8 eV, and 9 to 11% less in DD-PBE0 and HISS. With no bar set, 53 neutral vacancies' filled levels in amorphous InGaZnO₄ were compared with the mean optical depths of states in two sorts of transistor, which were put down to vacancies only by comparison with DFT. On average HSE06's were 17 and 31% too shallow, DD-PBE0's 36 and 13% too deep, and HISS's within 15%. HSE06's gap of amorphous InGaZnO₄ is 21% under measured ones, and DD-PBE0's and HISS's are 8 to 9% over.", "cell": {"name": "cell 7", "atoms": "In24 Ga36 Zn12 O102", "side_Å": 12.98, "film's_density_g/cm³": 5.81, "defects_per_cm³": "5e+20"}, "table_in_r²SCAN": {"columns": "the O that was taken out and its metals; after a plain relaxation, the O whose place is vacant, the furthest move of an atom in Å and the energy; and the energy of the lowest minimum that was found with the first O's place vacant. Energies are in eV, over the table's lowest.", "rows": ["72 InGaZn 72 0.8 2.46 2.46", "73 Ga3Zn 73 1.3 2.26 2.26", "74 Ga3 74 1.4 2.19 2.19", "75 Ga2Zn 75 0.9 3.09 2.79", "76 Ga2Zn 167 1.8 0.50 1.87", "77 In2Zn 108 2.9 0.14 1.53", "78 InGa2 78 0.9 1.32 1.32", "79 Ga3 79 0.8 0.90 0.75", "80 InGa2Zn 80 1.4 2.44 2.34", "81 InGa2 81 1.5 1.01 0.50", "82 In4 163 1.9 1.08 none", "83 Ga2Zn 83 1.1 3.21 2.57", "84 In2Ga 84 1.3 0.65 0.65", "85 InGa2 85 1.5 2.37 2.37", "86 InGa2 92 2.7 1.73 1.94", "87 InGa2 87 0.8 0.68 0.30", "88 Ga3 88 1.1 2.21 2.05", "89 InGa2Zn 89 0.6 1.91 1.91", "90 InGa2 87 1.9 0.56 none", "92 InGa2 92 0.9 1.73 0.88", "93 In3 93 0.7 1.28 0.97", "94 InGa2 94 1.0 3.16 3.16", "95 InGa2 95 0.9 2.87 1.28", "96 Ga2Zn 96 1.7 1.42 1.37", "97 In3Ga 97 0.9 1.55 1.55", "98 InGa2Zn 98 1.4 1.58 1.58", "99 Ga2Zn 99 0.8 0.58 0.51", "100 In2Ga 87 2.8 0.68 2.31", "101 In2Ga2 101 1.3 2.37 2.37", "102 Ga2Zn 102 1.2 1.45 1.28", "103 In3Zn 103 0.4 2.67 2.54", "104 Ga2Zn 104 0.8 0.38 0.38", "105 InGaZn 105 1.2 2.32 1.54", "106 InGaZn 106 0.8 1.38 0.98", "107 In3 107 0.7 1.77 1.21", "108 InGa2Zn 108 0.9 0.14 0.00", "109 Ga2 109 1.2 2.68 2.68", "110 In2GaZn 110 0.8 1.32 0.95", "111 In2Ga 111 0.5 2.77 1.88", "112 InGaZn 112 1.4 1.41 1.05", "113 InGa2Zn 113 0.7 2.56 2.56", "115 InGaZn 115 1.3 2.07 2.07", "116 In2Zn 92 1.9 1.67 1.28", "117 In2GaZn 81 1.6 1.65 1.17", "118 InGa2 118 0.9 1.78 1.73", "119 In2Ga 119 0.5 3.29 3.27", "120 Ga2Zn 120 1.7 1.03 0.87", "121 InGa2 121 1.4 1.40 1.38", "122 Ga2Zn 122 1.3 1.76 1.76", "123 In2Ga2 123 0.4 2.35 2.35", "124 InGa2 124 1.2 2.73 2.73", "125 Ga2 99 1.9 1.26 1.63", "126 InGaZn 126 0.9 1.59 1.16", "127 Ga3 172 3.3 1.52 none", "128 In3Zn 160 1.5 1.87 2.48", "129 In2Ga 129 0.7 2.33 2.33", "131 InGa2 79 1.8 1.76 3.93", "132 Ga3 132 1.1 2.88 2.88", "133 In2GaZn 172 2.9 1.70 none", "134 In3Zn 134 0.9 2.52 2.52", "135 In2GaZn 135 0.8 1.23 1.23", "136 InGa2 136 1.3 1.40 1.40", "137 In4 137 0.9 1.83 1.83", "138 InGa2 104 1.7 2.76 none", "139 In2Ga 160 1.9 0.67 1.64", "140 In2Ga 108 1.7 0.14 0.99", "141 In3Zn 141 0.5 2.37 2.28", "142 In2Ga2 142 1.1 2.78 2.78", "143 InGaZn 143 1.6 1.35 0.96", "144 In2Ga 144 1.6 1.42 1.42", "145 In2Ga 145 1.4 2.33 2.33", "146 InGa2Zn 146 1.1 2.30 2.14", "147 InGaZn 147 1.5 0.90 0.57", "148 InGa2 148 1.3 1.94 1.94", "149 InGaZn 149 1.0 2.09 1.98", "150 In2GaZn 166 2.0 0.52 1.88", "151 InGa2 151 1.1 2.15 2.15", "152 InGaZn 152 1.3 0.75 0.75", "153 InGa2Zn 153 1.0 1.55 1.10", "154 Ga2 167 1.4 0.32 0.54", "155 InGaZn2 155 1.2 0.55 0.55", "156 Ga2Zn 104 2.3 0.38 1.86", "157 InGa2 157 1.2 2.64 2.36", "158 In2Ga 158 2.0 1.53 1.53", "159 InGa2Zn 159 0.8 1.71 1.12", "160 In2GaZn 160 0.9 0.67 0.67", "161 InGa2 79 1.9 1.59 3.47", "162 InGa2 172 2.3 1.52 3.55", "163 In2Zn2 163 1.1 1.08 0.88", "164 In3Ga 164 0.5 2.05 2.01", "165 InGaZn 165 1.0 1.41 1.41", "166 In2Zn 166 1.1 1.03 0.48", "167 Ga2Zn 167 1.4 0.32 0.32", "168 InGaZn2 168 1.4 1.81 1.81", "169 GaZn2 169 1.1 1.22 0.62", "170 InGa2 170 1.3 2.14 1.10", "171 InGa2 171 1.7 1.83 1.51", "172 In2Ga2 172 1.3 1.52 1.32", "173 In2Ga 173 1.0 1.57 1.57"], "after_a_plain_relaxation": {"mean_eV": 1.65, "standard_deviation_eV": 0.77, "mean_by_metals_eV": {"In2Zn": "0.95 at 3 sites", "In2GaZn": "1.18 at 6 sites", "Ga2Zn": "1.28 at 11 sites", "Ga2": "1.42 at 3 sites", "In2Ga": "1.58 at 11 sites", "InGaZn": "1.61 at 11 sites", "InGa2Zn": "1.77 at 8 sites", "InGa2": "1.87 at 22 sites", "Ga3": "1.94 at 5 sites", "In2Ga2": "2.26 at 4 sites", "In3Zn": "2.36 at 4 sites"}}}, "O_whose_plain_relaxation_failed_or_spanned_the_cell": {"InGa2": 2, "InGaZn": 1}, "cell's_gap_eV": {"r²SCAN": 1.61, "HSE06": 2.69, "DD-PBE0": 3.7, "HISS": 3.66, "HSE06, relaxed": 2.75}, "lowest_at_charge_+2": [{"site": "O 108 (InGa2Zn)", "its_metals_in_the_perfect_film_(and_how_many_O_each_has)": "Ga at 1.85 Å (4 O), Ga at 2.07 Å (5 O), Zn at 2.12 Å (4 O), In at 2.22 Å (5 O)", "film's_change": {"furthest_move": "O by 0.94 Å", "move_over_0.5_Å": "8 O, 5 Ga and 1 In", "bonds_broken": "2 In–O, 3 Ga–O and 1 Zn–O", "bonds_made": "3 In–O, 2 Ga–O and 4 Zn–O"}, "atoms_within_3.5_Å_xyz": "O 1.57 -0.58 -0.06; Ga 0.92 0.12 1.54; O -1.80 -0.16 -0.47; In 1.12 0.32 -1.84; Zn -1.60 1.48 0.52; O -0.17 2.02 -1.11; O -0.12 -1.90 1.46; O -0.68 0.78 2.33; Ga -1.84 -1.76 0.49; O 1.61 1.95 1.44; In 1.19 -2.79 -0.04; O -0.16 -0.70 -3.11; O -1.08 -2.92 -0.81; In 1.52 3.09 -0.38", "formation_energy_eV": {"r²SCAN": 1.87, "HSE06": 1.99, "DD-PBE0": 2.86, "HISS": 2.95, "HSE06, relaxed": 2.12}}, {"site": "O 108 (InGa2Zn)", "its_metals_in_the_perfect_film_(and_how_many_O_each_has)": "Ga at 1.85 Å (4 O), Ga at 2.07 Å (5 O), Zn at 2.12 Å (4 O), In at 2.22 Å (5 O)", "film's_change": {"furthest_move": "O by 0.94 Å", "move_over_0.5_Å": "5 O, 2 Ga and 1 In", "bonds_broken": "1 In–O and 1 Ga–O", "bonds_made": "2 In–O, 2 Ga–O and 2 Zn–O"}, "atoms_within_3.5_Å_xyz": "O 1.56 -0.60 -0.06; O -1.72 -0.18 -0.45; Ga 0.94 0.11 1.54; In 1.06 0.27 -1.85; Zn -1.58 1.47 0.57; O -0.20 2.04 -1.05; O -0.08 -1.99 1.47; O -0.66 0.77 2.36; Ga -1.79 -1.78 0.51; O 1.66 1.91 1.46; In 1.22 -2.83 -0.06; O -1.02 -2.93 -0.81; O -0.16 -0.72 -3.16; In 1.52 3.07 -0.38", "formation_energy_eV": {"r²SCAN": 2.01, "HSE06": 2.19, "DD-PBE0": 3.09, "HISS": 3.23, "HSE06, relaxed": 2.26}}], "lowest_at_charge_0,_from_222_starts": [{"site": "O 166 (In2Zn)", "trapped_electrons": {"of_the_highest_filled_level": "In with 3 O has 29% (and gains 0.80 e), In with 4 O has 12% (and gains 0.30 e)", "closest_of_those_metals": "In–In at 2.90 Å, against 3.63 in the perfect film"}, "film's_change": {"furthest_move": "O by 1.93 Å", "move_over_0.5_Å": "10 O, 2 Zn, 4 Ga and 1 In", "bonds_broken": "3 In–O, 4 Ga–O and 1 Zn–O", "bonds_made": "2 In–O, 3 Ga–O and 5 Zn–O"}, "atoms_within_3.5_Å_xyz": "In 1.34 0.06 0.70; In -0.59 0.04 -1.47; O 0.68 -2.03 0.89; O -0.80 0.40 2.29; Zn -1.22 -1.53 1.74; O 1.34 2.09 1.22; O 2.67 -0.69 -0.80; Ga -0.37 2.17 1.90; O -2.16 -1.28 -1.71; O -1.56 2.79 0.68; O -1.48 1.78 -2.38; O 0.30 -0.81 -3.32; O 2.10 -0.77 2.62; In 2.00 -2.74 -0.64", "formation_energy_eV": {"r²SCAN": 2.79, "HSE06": 2.53, "DD-PBE0": 2.59, "HISS": 2.97, "HSE06, relaxed": 2.54}}, {"site": "O 125 (Ga2)", "trapped_electrons": {"of_the_highest_filled_level": "Ga with 3 O has 22% (and gains 0.68 e), Ga with 3 O has 15% (and gains 0.48 e)", "closest_of_those_metals": "Ga–Ga at 2.39 Å, against 2.79 in the perfect film"}, "film's_change": {"furthest_move": "O by 0.31 Å"}, "atoms_within_3.5_Å_xyz": "Ga -1.35 -0.34 0.78; Ga 0.98 -0.59 1.25; O 1.30 1.77 -1.19; O -2.77 0.74 -0.01; O -0.10 -0.69 -2.80; O 2.83 -0.43 0.79; Ga 1.15 0.70 -2.67; O 1.48 -2.57 -0.52; O 1.44 0.61 2.67; O 0.67 -2.29 1.98; O -2.29 -2.02 0.58; Ga 0.25 3.09 -0.42; O -0.13 2.81 1.36; O -2.00 0.17 2.48; Zn 3.13 1.20 -0.33", "formation_energy_eV": {"r²SCAN": 2.97, "HSE06": 2.8, "DD-PBE0": 2.85, "HISS": 3.08, "HSE06, relaxed": 2.81}}], "level_(+2/0)_from_the_conduction_edge_eV": {"r²SCAN": 0.46, "HSE06": 0.27, "DD-PBE0": -0.13, "HISS": 0.01, "HSE06, relaxed": 0.21}, "methods_agree_on_its_sign": false, "notes": ["The defect was undone at 40 minima of charge +2, and gains of up to 0.49 eV were added back at 74 of all 519."], "run_times": ["rough r²SCAN relaxations of a search, in our DFT code, 127 runs (173 to 174 atoms): 10 to 72 s each on one H200.", "relaxations with a learned potential, and not DFT, 2 runs (173 atoms): 116 to 122 s each on one shared H100.", "anneals by molecular dynamics, and relaxations with a learned potential, and not DFT, 2 runs (173 atoms): 323 to 351 s each on one shared H100.", "r²SCAN single points at the search's sites, with the search for lower states, in our DFT code, 7 runs (173 atoms): 21 to 102 s each on one H200.", "r²SCAN relaxation and single point, in our DFT code, 5 runs (173 to 174 atoms): 12 to 19 s each on one H200.", "single points in HSE06, DD-PBE0, HISS, with the search for lower states, in our DFT code, 12 runs (173 to 174 atoms): 36 to 54 s each on one H200.", "HSE06 relaxation and single point, in our DFT code, 5 runs (173 to 174 atoms): 22 to 32 s each on one H200.", "single points in r²SCAN, HSE06, DD-PBE0, HISS, with the search for lower states, in our DFT code (174 atoms): 125 s on one H200.", "single points in HSE06, with the search for lower states, in our DFT code (174 atoms): 35 s on one H200.", "the whole cell's rough r²SCAN force constants, by finite differences, in our DFT code, 9 runs (173 atoms): 121 to 149 s each on one H200.", "r²SCAN saddle search and single point, in our DFT code, 7 runs (173 atoms): 13 to 18 s each on one H200.", "HSE06 saddle search and single point, in our DFT code, 7 runs (173 atoms): 27 to 41 s each on one H200.", "the molecule O₂ in each method, in our DFT code (2 atoms): 42 s on one H200."]}